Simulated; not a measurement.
{"formula": "Nb3Br8", "space_group": "P-3m1", "property": "a calculation that gave no result", "of": {"calculation": "the phonons' Boltzmann equation", "settings": {"functional": "r2SCAN", "temperature": 300, "grain": 100}}, "method": {"name": "the phonons' Boltzmann equation, for the crystal as relaxed in r²SCAN+rVV10", "program": "dft"}, "notes": ["The remaining notes are on the crystal's structure and ground state.", "r²SCAN+rVV10 can choose the wrong magnetic order, or give one to a crystal that really has none."], "caution": "The crystal's structure or ground state is in some doubt; see the notes after the results.", "structure": {"cell": {"a": 7.09, "c": 13.031}, "sites": [["Nb", "6i", 0.4679, 0.5321, 0.246], ["Br", "2d", "1/3", "2/3", 0.0942], ["Br", "2d", "1/3", "2/3", 0.646], ["Br", "6i", 0.1633, 0.8367, 0.8637], ["Br", "6i", 0.1673, 0.8327, 0.381]], "relaxed_in": "r²SCAN+rVV10", "starting_structure": "a calculated one from the Materials Cloud three-dimensional crystals database, as copied in the data set Massive Atomic Diversity"}, "ground_state": {"method": "r²SCAN+rVV10", "program": "dft", "energy_above_hull_meV_per_atom": 0, "magnetic_order": "antiferromagnetic", "kind_of_order_is_decided_in_this_method": false}, "notes_on_the_results": {"notes": ["The conductivity isn't settled, since in 2 of the first 2 pairs of displaced supercells the electrons settled with other magnetic moments than the crystal's at rest.", "The remaining notes are on the crystal's structure and ground state.", "The magnetic order is undecided, since the lowest states are too close to rank with confidence.", "The gap depends on the order: in r²SCAN+rVV10 and on the same k-points, another state, with a net moment of 1.0 μB per formula unit, has a gap that is 0.15 eV narrower.", "Where a spin is spread over several atoms, as here, the gap in r²SCAN+rVV10 was typically about half of HSE06's in our tests."]}, "run_times": {"this_calculation": ["Drawing of randomly displaced supercells: 2 s on 4 vCPUs (AMD EPYC).", "r²SCAN+rVV10 single point, 4 runs (spin-polarised): from 49 s to 2.5 min (both of those: 110 atoms, 4 k-points) on 16 vCPUs, summing to 5.6 min.", "Together these used 90 vCPU-minutes."]}}